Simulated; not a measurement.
{"material": "amorphous Si₅₄Mg₄₆ oxide", "family": "silicate glasses and oxynitrides", "design": {"base": "Si", "second": "Mg", "second_percent": 46, "third": null, "third_percent": 0, "fourth": null, "fourth_percent": 0, "nitrogen": 0}, "nominal_atomic_percent": {"Mg": 18.11, "O": 60.63, "Si": 21.26}, "method": "One cell of this glass, which learned potentials quenched from the melt and DFT then relaxed. One cell's values scatter about the glass's. Springs kept the hot anions from pairing. So fast a quench leaves more disorder than a real glass has, and the composition may really crystallise or unmix. VASP then calculated the cells in r²SCAN+rVV10 at one k-point, without spin. A cell counts as relaxed if no force is over 0.15 eV/Å. A learned potential proposes how the ions follow a strain or a field, and directions in which it slides are pinned. That can leave one cell's modulus a fifth too high. The moduli are Voigt's averages, an upper bound. Neighbours are counted within 1.32 times the cation's usual distance to its three nearest anions, and their means are over the cations. The mean bond length averages each kind of bond's median. The formation energy is from the elements' crystals and molecules, whose runs had their own cutoff and k-meshes, with no correction. The electrons' responses are plain r²SCAN's. The spectrum is of independent electrons on a finer mesh, with the empty bands raised by HSE06's shift. Tauc's line is fitted where α is 30,000 to 200,000 per cm, and no gap is given where it ends well below the cells' lowest transitions. The index is at 633 nm, from ε∞ in a finite field, with that spectrum's dispersion.", "check_against_measurements": {"summary": "Against measurements on dense films and bulk glasses of oxides and oxynitrides, this method's mean error, and its root-mean-square error in a change, were: density 1% low and 5% (45 cases); Young's modulus 18% low and 21% (29 cases); index 1% high and 3% (34 cases); dielectric constant κ 3% low and 37% (76 cases); Tauc gap 13% low and 23% (31 cases, and 1 with no value). Over amorphous materials of all sorts, they were 1% high and 2% for 50 bond lengths, and 1% high and 13% for 53 coordination numbers. No formation energy or thermal conductivity was compared.", "properties": {"density": {"bar": "met", "least_change_taken_as_resolved": "12%"}, "Young's modulus": {"bar": "missed, with an error in a change of 21% (23% among films), against a bar of 11% and 64% for predicting no change", "least_change_taken_as_resolved": "26%"}, "refractive index": {"bar": "missed, with an error in a change of 4.1% among films, against a bar of 3.5% and 19% for predicting no change", "least_change_taken_as_resolved": "7%"}, "dielectric constant κ": {"bar": "missed, with an error in a change of 37% (45% among films), against a bar of 15% and 90% for predicting no change", "least_change_taken_as_resolved": "45%"}, "Tauc gap": {"bar": "missed, with an error in a change of 23%, against a bar of 9% and 39% for predicting no change", "least_change_taken_as_resolved": "26%"}, "mean bond length": {"bar": "missed, with an error in a change of 2.7% among films, against a bar of 2% and 22% for predicting no change", "least_change_taken_as_resolved": "4%"}, "mean coordination number": {"bar": "missed, with an error in a change of 13% (15% among films), against a bar of 10% and 69% for predicting no change", "least_change_taken_as_resolved": "17%"}}}, "atoms_in_the_cell": {"Mg": 18, "O": 60, "Si": 21}, "density_g_per_cm3": 2.706, "youngs_modulus_gpa": 99.179, "mean_coordination": 4.308, "mean_bond_length_angstrom": 1.827, "formation_energy_ev_per_atom": -2.991, "static_dielectric_constant": 6.278, "refractive_index": 1.574, "tauc_gap_ev": 6.061, "bulk_modulus_gpa": 73.309, "shear_modulus_gpa": 38.909, "electronic_dielectric_constant": 2.444, "hse06_gap_between_levels_at_gamma_ev": 5.455, "failures": [], "structure_from_the_learned_potential": {"cubic_cell_side_angstrom": 10.708, "positions_angstrom": {"Mg": [[0.937, 6.648, 4.343], [8.276, 5.213, 3.496], [6.467, 3.065, 5.528], [8.588, 4.39, 8.47], [6.856, 1.237, 8.146], [4.182, 4.787, 1.346], [6.663, 10.629, 5.357], [1.276, 0.462, 7.415], [6.991, 9.818, 2.34], [9.122, 10.043, 8.231], [2.661, 2.922, 8.643], [5.72, 4.422, 8.401], [4.413, 7.764, 1.863], [8.986, 1.219, 3.358], [2.172, 2.484, 1.205], [9.689, 8.481, 10.675], [4.048, 7.938, 5.41], [9.716, 3.514, 1.141]], "O": [[0.349, 6.866, 7.591], [3.47, 0.253, 4.92], [8.224, 2.625, 7.499], [8.076, 1.564, 5.138], [10.001, 0.675, 6.973], [3.645, 5.996, 10.646], [5.578, 1.418, 6.364], [7.327, 10.14, 7.243], [10.214, 5.23, 4.209], [9.899, 2.936, 3.091], [10.19, 3.016, 5.739], [7.06, 4.98, 9.693], [1.137, 1.606, 9.101], [8.606, 8.823, 1.656], [3.751, 5.131, 4.343], [5.202, 6.109, 2.484], [9.975, 7.939, 3.872], [2.825, 7.127, 8.338], [0.747, 6.609, 0.151], [3.883, 4.645, 8.275], [3.406, 0.111, 2.258], [0.302, 8.565, 1.578], [1.568, 3.583, 4.374], [7.978, 2.814, 0.046], [1.703, 4.796, 9.216], [1.534, 9.302, 7.423], [3.333, 3.382, 2.451], [9.849, 4.651, 9.931], [1.873, 6.588, 2.642], [7.953, 6.669, 4.965], [5.087, 9.29, 6.363], [9.296, 8.375, 6.396], [8.079, 4.807, 1.584], [5.61, 9.106, 1.012], [10.54, 10.048, 9.767], [8.593, 5.974, 7.27], [9.99, 1.567, 0.369], [4.089, 8.697, 3.597], [6.596, 7.466, 7.412], [6.555, 4.728, 6.705], [5.669, 3.583, 0.72], [3.489, 2.578, 10.474], [2.172, 7.332, 5.75], [10.211, 10.505, 3.221], [1.512, 0.516, 0.772], [9.045, 8.089, 8.92], [4.069, 2.758, 4.964], [7.905, 0.804, 1.746], [0.927, 3.978, 0.908], [5.735, 0.091, 3.588], [8.026, 0.425, 9.635], [2.659, 8.514, 1.055], [7.767, 9.288, 4.324], [5.696, 9.435, 9.051], [5.561, 6.597, 5.254], [2.906, 1.629, 7.101], [5.645, 0.875, 0.146], [6.475, 4.414, 4.042], [5.649, 2.55, 8.948], [3.61, 10.251, 10.299]], "Si": [[4.21, 10.31, 3.612], [8.699, 8.145, 4.911], [1.718, 7.748, 7.273], [0.42, 0.736, 10.231], [3.132, 3.678, 4.011], [6.976, 6.265, 6.341], [1.447, 7.425, 1.392], [6.141, 9.036, 7.532], [7.191, 4.21, 0.384], [9.162, 1.909, 6.365], [5.074, 2.341, 10.43], [3.096, 5.745, 9.143], [3.989, 1.432, 5.935], [9.873, 9.096, 2.639], [10.653, 3.685, 4.327], [5.302, 5.552, 4.012], [2.745, 10.166, 0.94], [5.22, 10.033, 10.462], [9.496, 7.275, 7.627], [0.614, 5.007, 10.398], [8.341, 1.23, 0.265]]}}, "structure_relaxed_by_dft": {"cubic_cell_side_angstrom": 10.684, "positions_angstrom": {"Mg": [[0.947, 6.652, 4.319], [8.276, 5.197, 3.488], [6.418, 3.042, 5.481], [8.582, 4.357, 8.449], [6.825, 1.227, 8.127], [4.155, 4.777, 1.343], [6.645, 10.596, 5.348], [1.264, 0.468, 7.383], [6.97, 9.801, 2.346], [9.1, 10.019, 8.208], [2.654, 2.915, 8.63], [5.719, 4.407, 8.369], [4.393, 7.742, 1.86], [8.964, 1.225, 3.355], [2.169, 2.471, 1.233], [9.645, 8.479, 10.649], [4.03, 7.914, 5.396], [9.698, 3.506, 1.137]], "O": [[0.351, 6.835, 7.594], [3.439, 0.261, 4.908], [8.209, 2.6, 7.511], [8.045, 1.57, 5.127], [9.978, 0.664, 6.937], [3.63, 5.986, 10.621], [5.567, 1.391, 6.365], [7.315, 10.107, 7.225], [10.215, 5.23, 4.199], [9.874, 2.939, 3.087], [10.156, 3.025, 5.737], [7.054, 4.97, 9.66], [1.111, 1.624, 9.065], [8.586, 8.818, 1.66], [3.748, 5.126, 4.349], [5.187, 6.094, 2.47], [9.965, 7.928, 3.853], [2.83, 7.114, 8.311], [0.747, 6.589, 0.136], [3.883, 4.63, 8.244], [3.388, 0.121, 2.247], [0.306, 8.552, 1.558], [1.575, 3.543, 4.382], [7.956, 2.812, 0.06], [1.705, 4.777, 9.185], [1.515, 9.286, 7.43], [3.345, 3.367, 2.459], [9.83, 4.625, 9.906], [1.891, 6.579, 2.623], [7.946, 6.647, 4.943], [5.068, 9.263, 6.349], [9.286, 8.348, 6.381], [8.076, 4.812, 1.582], [5.588, 9.088, 1.024], [10.506, 10.029, 9.734], [8.572, 5.945, 7.245], [9.958, 1.561, 0.374], [4.068, 8.679, 3.588], [6.583, 7.436, 7.399], [6.542, 4.698, 6.668], [5.655, 3.591, 0.725], [3.473, 2.582, 10.469], [2.157, 7.322, 5.736], [10.212, 10.501, 3.22], [1.502, 0.522, 0.755], [9.013, 8.066, 8.901], [4.09, 2.757, 4.971], [7.882, 0.802, 1.759], [0.936, 3.97, 0.914], [5.714, 0.103, 3.588], [7.992, 0.416, 9.618], [2.66, 8.501, 1.03], [7.749, 9.267, 4.313], [5.687, 9.402, 9.038], [5.561, 6.59, 5.236], [2.895, 1.629, 7.097], [5.634, 0.879, 0.172], [6.472, 4.403, 4.021], [5.63, 2.542, 8.935], [3.606, 10.248, 10.259]], "Si": [[4.189, 10.294, 3.602], [8.69, 8.122, 4.895], [1.708, 7.733, 7.263], [0.408, 0.743, 10.195], [3.138, 3.668, 4.018], [6.968, 6.24, 6.321], [1.452, 7.411, 1.368], [6.125, 9.003, 7.517], [7.178, 4.217, 0.385], [9.134, 1.907, 6.356], [5.061, 2.343, 10.421], [3.094, 5.731, 9.112], [3.979, 1.422, 5.935], [9.867, 9.092, 2.63], [10.639, 3.68, 4.324], [5.3, 5.541, 3.996], [2.737, 10.152, 0.921], [5.213, 10.014, 10.444], [9.476, 7.247, 7.614], [0.619, 4.987, 10.37], [8.307, 1.227, 0.271]]}}, "run_times": ["melt and quench on the learned potential PET-MAD-S 1.6 (with VASP's single points, to correct its pressure), 6 runs (99 atoms): 6,031 to 7,534 s each on 4 vCPUs (AMD EPYC).", "r²SCAN+rVV10 relaxation in VASP, 6 runs (99 atoms): 182 to 453 s each on 16 vCPUs (AMD EPYC, Intel Xeon).", "r²SCAN response to a field in VASP, 4 runs (99 atoms): 802 to 1,034 s each on 16 vCPUs (AMD EPYC, Intel Xeon).", "r²SCAN+rVV10 force constants in VASP, 4 runs (99 atoms): 371 to 668 s each on 16 vCPUs (AMD EPYC, Intel Xeon).", "r²SCAN+rVV10 elastic constants in VASP, 6 runs (99 atoms): 610 to 1,196 s each on 16 vCPUs (AMD EPYC, Intel Xeon).", "HSE06 levels in VASP, 4 runs (99 atoms): 79 to 137 s each on 16 vCPUs (AMD EPYC, Intel Xeon).", "r²SCAN optical spectrum in VASP, 4 runs (99 atoms): 330 to 499 s each on 16 vCPUs (AMD EPYC)."]}